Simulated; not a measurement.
{"formula": "Ge2V2O7", "space_group": "C2/c", "property": "a calculation that gave no result", "of": {"calculation": "magnetocrystalline anisotropy", "settings": {"functional": "r2SCAN", "self-consistent": false}}, "method": {"name": "magnetocrystalline anisotropy, for the crystal as relaxed in r²SCAN+U (U = 1 eV on V)", "program": "dft"}, "notes": ["The remaining notes are on the crystal's structure and ground state.", "In our tests on oxides, the gap in r²SCAN with a U missed measured ones by 0.5 eV on average, and was about as often too wide as too narrow.", "r²SCAN+U can choose the wrong magnetic order, or give one to a crystal that really has none."], "structure": {"cell": {"a": 7.238, "b": 8.256, "c": 9.985, "beta": 110.05}, "sites": [["Ge", "8f", 0.1966, -0.0024, 0.2058], ["V", "8f", 0.0529, 0.3268, 0.9795], ["O", "4e", 0, 0.0752, 0.25], ["O", "8f", 0.099, 0.4776, 0.1354], ["O", "8f", 0.1482, 0.1833, 0.6152], ["O", "8f", 0.245, 0.1518, 0.099]], "relaxed_in": "r²SCAN+U (U = 1 eV on V)", "starting_structure": "a calculated one from the Materials Project"}, "ground_state": {"method": "r²SCAN+U", "program": "dft", "energy_above_hull_meV_per_atom": 58, "magnetic_order": "antiferromagnetic"}, "notes_on_the_results": {"notes": ["The anisotropy is not settled, since the spins' response to spin–orbit coupling comes out unstable. An unstable response may be the method's fault, or the calculated collinear order may be no minimum."]}, "run_times": {"this_calculation": ["r²SCAN single point with force-theorem magnetic anisotropy, stopped by an error, 3 runs (22 atoms, 45 k-points, spin-polarised): 58 to 68 s each on 16 vCPUs (AMD EPYC), summing to 3.1 min."]}}